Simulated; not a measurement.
{"formula": "Sr3CoRuO6", "space_group": "C2/c", "property": "a calculation that gave no result", "of": {"calculation": "the vibrations' shifts with pressure"}, "method": {"name": "the vibrations' shifts with pressure, for the crystal as relaxed in r²SCAN+U (U = 2.3 eV on Co)", "program": "dft"}, "notes": ["The remaining notes are on the crystal's structure and ground state.", "r²SCAN+U can choose the wrong magnetic order, or give one to a crystal that really has none.", "With a U, an order of the d orbitals can distort a crystal far more than it really does."], "caution": "The crystal's structure or ground state is in some doubt; see the notes after the results.", "structure": {"cell": {"a": 9.116, "b": 9.638, "c": 6.794, "beta": 92.68}, "sites": [["Sr", "4e", 0, 0.1148, 0.25], ["Sr", "8f", 0.1832, 0.4323, 0.3897], ["Co", "4e", 0, 0.7637, 0.25], ["Ru", "4c", 0.25, 0.25, 0], ["O", "8f", 0.0695, 0.3484, 0.0544], ["O", "8f", 0.1224, 0.0868, 0.9082], ["O", "8f", 0.2145, 0.3141, 0.7142]], "relaxed_in": "r²SCAN+U (U = 2.3 eV on Co)", "starting_structure": "a calculated one from the Materials Project"}, "ground_state": {"method": "r²SCAN+U", "program": "dft", "energy_above_hull_meV_per_atom": 0, "magnetic_order": "antiferromagnetic"}, "notes_on_the_results": {"notes": ["It was stopped before it finished.", "The remaining notes are on the crystal's structure and ground state.", "The crystal's relaxation began in space group R-3c with 22 atoms in the primitive cell, and didn't keep that symmetry.", "The crystal has moments on Ru, which has no U, and in our tests on such compounds the gap in r²SCAN+U was typically a third of HSE06's.", "The ground state leaves out spin–orbit coupling, which is strong on Ru, and can change or remove the moments, and with them the order and any gap."]}, "run_times": {"this_calculation": ["r²SCAN+U relaxation in a fixed cell, 9 runs (44 atoms, 64 k-points, spin-polarised): from 91 s (2 steps) to 3.7 min (6 steps) on 16 vCPUs (AMD EPYC), summing to 24 min.", "r²SCAN+U finite-difference Γ-point phonons with their ground state, 2 runs (44 atoms, 64 k-points, spin-polarised): 2.1 to 3.5 h each on 16 vCPUs (AMD EPYC).", "r²SCAN+U finite-difference Γ-point phonons with their ground state, unfinished (44 atoms, 64 k-points, spin-polarised): 13 h on 16 vCPUs (AMD EPYC).", "Together these used 305 vCPU-hours."]}}